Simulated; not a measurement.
{"formula": "MgScRhO4", "space_group": "Imma", "property": "Seebeck coefficient against doping and temperature", "of": {"carriers": "electrons"}, "method": {"name": "Boltzmann equation at a constant relaxation time, on HSE06's bands with spin–orbit coupling, as our own script fitted them to its levels and r²SCAN's", "program": "The DFT code and BoltzTraP2 26.3.1", "known_error": "In our only tests with gaps over 1 eV in r²SCAN, on three oxides and TiCoSb, whose gaps reach 2.2 eV, it fell short of all 14 measured coefficients, typically by a third."}, "notes": ["BoltzTraP2 interpolated the bands from 109 k-points that symmetry leaves distinct, and misses further points near the edges by about 1 meV.", "Each mass is that of one parabolic band with as many electrons and the same conductivity or Seebeck coefficient.", "The values without an axis are for grains of all orientations side by side.", "While one sign of carrier conducts, the coefficient depends on how the relaxation time changes with energy, and not on its length. The second set of values has scattering in proportion to the density of states, which in doped crystals missed measurements by more, nearly always falling short, and sometimes had the wrong sign.", "Doping only moves the Fermi level in the static crystal's bands, which is crude at 10²¹ per cm³. Phonon drag and polarons are left out, and whether the crystal can be so doped or so heated isn't calculated.", "The remaining notes are on the crystal's structure and ground state.", "In our tests on compounds of Rh, Ir, Pd, Pt or Au with oxygen or a halogen, the gap in r²SCAN was typically 30 to 50% narrower than HSE06's, which may itself be too wide."], "caution": "Some of these results are doubtful; see the notes after them.", "values": {"net_doping_per_cm3": [1e+18, 1e+19, 1e+20, 1e+21], "seebeck_coefficient_microvolt_per_K": {"300 K": [-437, -244, -91, -60], "600 K": [-554, -359, -192, -107], "900 K": [-652, -456, -275, -142]}, "seebeck_coefficient_with_scattering_by_density_of_states_microvolt_per_K": {"300 K": [-385, -196, -50, -13], "600 K": [-473, -277, -97, -11], "900 K": [-534, -337, -150, -28]}, "seebeck_coefficient_by_axis_microvolt_per_K": {"a": {"300 K": [-435, -242, -89, -58], "600 K": [-549, -354, -187, -104], "900 K": [-646, -450, -269, -141]}, "b": {"300 K": [-436, -243, -91, -63], "600 K": [-557, -362, -197, -111], "900 K": [-659, -463, -282, -148]}, "c": {"300 K": [-438, -246, -93, -59], "600 K": [-556, -361, -193, -105], "900 K": [-652, -455, -273, -138]}}, "conductivity_over_relaxation_time_1e18_per_ohm_m_s": {"300 K": [0.043, 0.42, 4.0, 33], "600 K": [0.04, 0.39, 3.8, 31], "900 K": [0.035, 0.35, 3.4, 28]}, "conductivity_over_relaxation_time_by_axis_1e18_per_ohm_m_s": {"a": {"300 K": [0.042, 0.42, 3.9, 29], "600 K": [0.038, 0.38, 3.6, 27], "900 K": [0.033, 0.33, 3.1, 25]}, "b": {"300 K": [0.04, 0.4, 3.7, 33], "600 K": [0.037, 0.37, 3.5, 31], "900 K": [0.034, 0.34, 3.3, 29]}, "c": {"300 K": [0.046, 0.46, 4.4, 36], "600 K": [0.043, 0.43, 4.2, 34], "900 K": [0.039, 0.39, 3.7, 31]}}, "fermi_level_above_the_conduction_band_bottom_eV": {"300 K": [-0.07, 0.0, 0.11, 0.32], "600 K": [-0.19, -0.07, 0.08, 0.3], "900 K": [-0.36, -0.18, 0.02, 0.27]}, "conductivity_mass_in_electron_masses": {"300 K": [0.66, 0.67, 0.7, 0.86], "600 K": [0.71, 0.72, 0.75, 0.92], "900 K": [0.8, 0.8, 0.83, 1.0]}, "seebeck_mass_in_electron_masses": {"300 K": [0.64, 0.65, 0.69, 2.0], "600 K": [0.8, 0.81, 0.97, 1.9], "900 K": [1.1, 1.2, 1.3, 1.9]}, "highest_power_factor_over_relaxation_time_1e10_W_per_m_K2_s": {"300 K": 12, "600 K": 35, "900 K": 57}, "doping_at_that_power_factor_per_cm3": {"300 K": 9e+20, "600 K": 1e+21, "900 K": 1e+21}, "seebeck_coefficient_at_that_power_factor_microvolt_per_K": {"300 K": -62, "600 K": -107, "900 K": -142}, "with_a_coefficient_of_at_least_100_microvolt_per_K": {"highest_power_factor_over_relaxation_time_1e10_W_per_m_K2_s": {"300 K": 3.3}, "doping_at_that_power_factor_per_cm3": {"300 K": 5e+19}, "seebeck_coefficient_at_that_power_factor_microvolt_per_K": {"300 K": -125}}, "gap_of_these_bands_eV": 2.88}, "structure": {"cell": {"a": 6.171, "b": 6.168, "c": 8.376}, "sites": [["Mg", "4e", 0, 0.25, 0.6334], ["Sc", "4c", 0.25, 0.25, 0.25], ["Rh", "4a", 0, 0, 0], ["O", "8h", 0, 0.0215, 0.2471], ["O", "8i", 0.2249, 0.25, 0.9969]], "relaxed_in": "r²SCAN", "starting_structure": "a calculated one from the Alexandria database"}, "ground_state": {"method": "r²SCAN", "program": "dft", "energy_above_hull_meV_per_atom": 9, "magnetic_order": "none"}, "notes_on_the_results": {"notes": ["The bands are r²SCAN's, corrected by a fit to HSE06's own levels at 38 k-points. Near the edges the fit misses a point that is left out of it by about 2 meV, on average.", "The bands have a gap of 2.88 eV, against a gap of 1.39 eV in r²SCAN with spin–orbit coupling.", "Within 0.3 eV of their bottom, the conduction bands have minima at the zone-boundary point k = (0, 0, 1) (one valley) and at the zone-boundary point k = (0.5, 0.5, 0) (2 valleys, shared by 2 bands, 0.23 eV higher). Here k is in the reciprocal axes of the conventional cell. Valleys with a barrier of under 15 meV between them count as one.", "The highest power factor is sought among the dopings of 10¹⁷ to 10²¹ per cm³ that give the coefficient the carriers' own sign, and leave the Fermi level within 0.5 eV of the gap. At 600 and 900 K it is still rising at one of those limits. At 300 K its coefficient is under 100 μV/K in size, so the carriers' own conduction of heat would leave a poor thermoelectric."]}, "run_times": {"this_property": ["r²SCAN+SOC single point with band energies, 4 runs (14 atoms, 4×4×4 k-mesh): from 9 s (bands at 8 k-points) to 21 s (bands at 94 k-points) on 16 vCPUs (AMD EPYC), summing to 61 s.", "Gaussian-process model of a hybrid's correction to the bands, 3 runs: 2 s each on 4 vCPUs (AMD EPYC), summing to 6 s.", "HSE06+SOC single point with band energies, 2 runs (14 atoms, 3×3×3 k-mesh, light settings): 70 s (bands at 18 k-points) and 80 s (bands at 12 k-points) on 16 vCPUs (AMD EPYC).", "BoltzTraP2, band interpolation and Boltzmann transport (14 atoms, 10 bands, 109 irreducible k-points): 8 s on 4 vCPUs (AMD EPYC).", "BoltzTraP2, band interpolation and search for valleys (14 atoms, 10 bands, 109 irreducible k-points): 2 s on 4 vCPUs (AMD EPYC).", "Together these used 57 vCPU-minutes."]}}